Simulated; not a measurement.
{"material": "amorphous La₀.₆Mg₀.₄O₁.₃ on 4H-SiC", "family": "amorphous insulators on GaN and silicon carbide", "design": {"channel": "4H-SiC", "host": "La", "guest": "Mg", "share": 0.4, "nitrogen": 0}, "what": "band alignment of amorphous La₀.₆Mg₀.₄O₁.₃ on 4H-SiC(0001)", "method": "The line-up is the mean of 10 stacks in r²SCAN, and the insulator's edges are the median of 6 vibrating cells in dielectric-dependent PBE0. All were quenched with the learned potential PET-MAD. The channel's edges are HSE06's, with spin–orbit coupling. The code is our DFT code, but for the channel's lattice and spin–orbit shift and the permittivity, which are VASP's. The interfaces are abrupt, with no interlayer. A stack has a gap if r²SCAN gives it over 0.3 eV at its one k-point. The others are averaged in, and the barriers are unsound if they are the majority. The optical permittivity is from r²SCAN in VASP.", "check_against_measurements": {"summary": "Barriers for holes were compared with 18 photoemission values from three groups, mostly of simple oxides on GaN. A change of insulator within one group's values was 0.63 eV off, against 1.03 eV for predicting no change, but among the metal oxides alone it was hardly better than predicting no change. Barriers for electrons failed the same check (1.6 eV off, no better than no change), and oxynitrides, the interface's own dipole and the other properties are unchecked.", "properties": {"barrier for holes": {"bar": "missed, with an error in a change of 0.63 eV, where 0.5 was allowed and predicting no change gives 1.03", "least_change_taken_as_resolved": "0.65 eV"}}, "failed": {"barrier for electrons": "an error in a change of 1.63 eV, against a bar of 0.50 and 1.60 for predicting no change"}}, "known_limit": "Against 12 measured cases on GaN and SiC, ten of this method's conduction edges were within about 0.8 eV, as often high as low. MgO's was about 3 eV too low, and that of an oxide of Al and Ti 1.5 eV too high. So a change in the barrier for electrons between insulators was no better than predicting none.", "caveats": ["By our own rule, a cell is partly crystallised if its cations' strongest Bragg peak is over half a perfect crystal's. Glassy ones have 0.15 to 0.4 of it, and some lie between.", "The hybrid's gaps of these glasses can miss those of real films by about 2 eV either way. Silica's is 9.9 eV against a measured 8.9 (Afanas'ev and Stesmans, 2000), and MgO's barriers on GaN are 2.3 eV for holes and 0.1 for electrons, against a measured 1.2 and 2.8 (Supardan and colleagues, 2019)."], "percent_of_stacks_with_a_gap": 100.0, "channel_gap_ev": 3.137, "values": {"electron_barrier_ev": 0.122, "hole_barrier_ev": 2.059, "insulator_gap_ev": 5.318, "density_g_cm3": 5.202, "optical_permittivity": 3.801}, "standard_errors_of_sampling": {"electron_barrier_ev": 0.168, "hole_barrier_ev": 0.146, "insulator_gap_ev": 0.063, "density_g_cm3": 0.05, "optical_permittivity": 0.028}, "partly_crystallised_but_counted_with_the_rest": {"stacks": "0 of 10", "cells_of_the_glass": "0 of 6"}, "definitions": "The barrier for holes is the channel's valence edge less the insulator's, and that for electrons is the insulator's conduction edge less the channel's. By our own rule, the glass's valence edge passes over one filled level for every 20 anions, which in oxides usually puts it 0.2 to 0.7 eV under the highest, and with nitrogen can put it further. Its conduction edge passes over up to as many empty levels that are spread over fewer than ten atoms.", "run_times": ["r²SCAN and HSE06 on the channel's crystal in our DFT code (8 atoms): 8 s on 16 vCPUs (Intel Xeon).", "melt, quench and vibrations of the glass with PET-MAD, 6 runs (99 atoms): 1,630 to 2,164 s each on 4 vCPUs (AMD EPYC).", "r²SCAN relaxation of the glass in our DFT code, 6 runs (99 atoms): 138 to 864 s each on 16 vCPUs (AMD EPYC, Intel Xeon).", "levels of the glass in our DFT code, once with HSE06 and twice with dielectric-dependent PBE0, 6 runs (99 atoms): 284 to 482 s each on 16 vCPUs (AMD EPYC, Intel Xeon).", "melt and quench of the insulator on the channel with PET-MAD, 10 runs (272 atoms): 748 to 1,595 s each on 16 vCPUs (AMD EPYC, Intel Xeon).", "r²SCAN relaxation of the stack in our DFT code, 10 runs (368 atoms): 247 to 835 s each on 16 vCPUs (AMD EPYC, Intel Xeon)."]}